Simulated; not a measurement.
{"formula": "HfNb2Te4Se2", "space_group": "P3m1", "property": "relaxed structure and formation energy", "method": {"name": "r²SCAN+rVV10", "program": "dft", "known_error": "On layered crystals in our tests, it missed measured formation enthalpies by 0.08 eV per atom and volumes by 1.9% on average. Its competing phases and elements may have used any of our builds. Put on one zero, their energies agreed within 0.13 meV per atom in nine of ten, but about one magnetic run in fifty ended in another state."}, "notes": ["A learned potential took the relaxation's first steps, and DFT finished it. No distortion of lower symmetry was looked for, except any that an order of spins or orbitals brings, so the crystal may be unstable against one.", "The values with spin–orbit coupling rest on a further run, with no atom moved and the spins started along c. All the others leave it out.", "The hull is built from a list of measured and predicted phases of these elements, in the same method. Most of those were relaxed by a learned potential and then loosely by DFT, which in a few left the potential's cell as it was.", "In our tests the cohesive energies of 22 transition metals missed by 0.4 eV per atom on average, and a compound carries its elements' errors in proportion.", "The states at the Fermi level are averaged over about 0.1 eV.", "A label such as Nb1 counts that element's sites, in the structure's order.", "Our list of phases has no other structure of this formula, so none was compared.", "r²SCAN+rVV10 can give a metal moments that are too large, or that the real one lacks, and can choose the wrong order."], "caution": "Some of these results are doubtful; see the notes after them.", "values": {"formation_energy_eV_per_atom": -0.8, "energy_above_hull_meV_per_atom": 79, "cohesive_energy_eV_per_atom": 4.76, "band_gap_eV": 0.0, "states_at_fermi_level_per_eV_per_atom": 0.23, "unenhanced_sommerfeld_coefficient_mJ_per_K2_per_mol_of_atoms": 0.54, "density_g_per_cm3": 6.86, "volume_Å3_per_atom": 27.78, "magnetic_order": "ferromagnetic", "kind_of_order_is_decided_in_this_method": false, "net_moment_μB_per_formula_unit": 1.82, "formation_energy_with_spin_orbit_eV_per_atom": -0.797, "band_gap_with_spin_orbit_eV": 0.0, "states_at_fermi_level_with_spin_orbit_per_eV_per_atom": 0.27, "dimensions_of_bonding": 2, "is_polar": true, "nearest_neighbours_Å": {"Hf–Se": 2.69, "Nb–Te": 2.81}, "neighbours": {"Hf": "6 Se (3 at 2.69 and 3 at 2.70 Å) and 6 Hf at 3.68 Å [HfSe₆ trigonal prism]", "Nb1 and Nb2": "6 Te at 2.81 Å [NbTe₆ trigonal prism]", "Te1, Te2, Te3 and Te4": "3 Nb at 2.81 Å", "Se1 and Se2": "3 Hf at 2.69 to 2.70 Å"}, "shortest_distances_of_other_pairs_Å": {"Nb–Nb": 3.68}, "lowest_mixture_of_other_formulas": [{"formula": "NbTe2", "space_group": "C2/m", "share_of_atoms": 0.667, "formation_energy_eV_per_atom": -0.547, "structure_is_from": "the Materials Project"}, {"formula": "HfSe2", "space_group": "P-3m1", "share_of_atoms": 0.333, "formation_energy_eV_per_atom": -1.545, "structure_is_from": "the Materials Project"}], "energy_above_that_mixture_meV_per_atom": 79}, "structure": {"cell": {"a": 3.682, "c": 21.294}, "sites": [["Hf", "1a", 0, 0, 0], ["Nb", "1a", 0, 0, 0.3485], ["Nb", "1b", "1/3", "2/3", 0.6799], ["Te", "1a", 0, 0, 0.5939], ["Te", "1a", 0, 0, 0.7661], ["Te", "1b", "1/3", "2/3", 0.2622], ["Te", "1b", "1/3", "2/3", 0.4345], ["Se", "1b", "1/3", "2/3", 0.0778], ["Se", "1b", "1/3", "2/3", 0.9219]], "relaxed_in": "r²SCAN+rVV10", "before_relaxation": {"source": "a calculated one from the Alexandria database", "space_group": "P3m1", "cell": {"a": 3.681, "c": 22.343}, "sites": [["Hf", "1a", 0, 0, 0], ["Nb", "1a", 0, 0, 0.3525], ["Nb", "1b", "1/3", "2/3", 0.6781], ["Te", "1a", 0, 0, 0.5952], ["Te", "1a", 0, 0, 0.7613], ["Te", "1b", "1/3", "2/3", 0.2692], ["Te", "1b", "1/3", "2/3", 0.4353], ["Se", "1b", "1/3", "2/3", 0.0751], ["Se", "1b", "1/3", "2/3", 0.9247]]}}, "notes_on_the_results": {"notes": ["Another state ties with parallel spins, which are shown by convention.", "Through its 6 Se, Hf shares edges with 6 Hf. Through its 6 Te, each Nb shares edges with 6 Nb.", "The strongest bonds, judged by their lengths, form layers, and the shortest contact between those is Te–Se at 3.93 Å.", "The formation energy is relative to hcp Hf, bcc Nb, trigonal Te and trigonal Se.", "The magnetic order is undecided, since the lowest states are too close to rank with confidence.", "It has no gap, as the valence and conduction bands overlap, by at least 0.46 eV.", "With spin–orbit coupling it has no gap, as the valence and conduction bands, of both spins together, overlap by at least 0.48 eV. Without it there is none, as they overlap by at least 0.46 eV. The two overlaps come from different k-points, so a change in them needn't all be the coupling's."]}, "run_times": {"relaxation_and_ground_state": ["The learned potential PET-MAD, first guess at the structure, which DFT may not use (9 atoms): 10 s on 4 vCPUs (Intel Xeon).", "r²SCAN+rVV10 single point, 2 runs (9 atoms): 20 s (225 k-points, light settings) and 27 s (36 k-points, spin-polarised) on 4 vCPUs (Intel Xeon).", "r²SCAN+rVV10 single point, 16 runs (spin-polarised, light settings): from 5 s (9 atoms, 225 k-points) to 2.4 min (36 atoms, 144 k-points) on 16 vCPUs, summing to 14 min.", "r²SCAN+rVV10 relaxation, 5 runs (spin-polarised): from 18 s (9 atoms, 441 k-points, 2 steps) to 64 s (18 atoms, 225 k-points, 5 steps) on 16 vCPUs (AMD EPYC), summing to 2.8 min.", "r²SCAN+rVV10 single point with band energies, 4 runs (9 atoms, 450 k-points, spin-polarised): from 22 s (bands at 27 k-points) to 64 s (bands at 373 k-points) on 16 vCPUs (AMD EPYC), summing to 2.3 min.", "r²SCAN+rVV10 single point with density of states (9 atoms, 144 k-points, 1,152-point k-mesh for the density of states, spin-polarised): 22 s on 16 vCPUs (AMD EPYC).", "r²SCAN+rVV10+SOC single point with density of states (9 atoms, 144 k-points, 1,152-point k-mesh for the density of states): 73 s on 16 vCPUs (AMD EPYC).", "r²SCAN+rVV10+SOC single point with band energies (9 atoms, 144 k-points, bands at 16 k-points): 31 s on 16 vCPUs (AMD EPYC).", "Together these used 5.7 vCPU-hours."]}}